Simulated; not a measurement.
{"formula": "Zr2(PO4)2(SO4)", "space_group": "Cc", "property": "piezoelectric response", "method": {"name": "r²SCAN, from the Berry phases and stresses of strained cells, the Born charges and the vibrations at Γ, at 0 K", "program": "dft", "known_error": "In our tests of r²SCAN on three crystals like wurtzite, d₃₃ was 2 to 20% from the measured one, and a soft crystal's coefficients, or those whose electrons' and atoms' parts largely cancel, can be much further off."}, "notes": ["The coefficients are the independent ones of one domain, in Voigt's notation, with x along a and y in the plane of a and b. e is for a held strain, and d for a free crystal. Both change sign in the inverted crystal.", "The remaining notes are on the crystal's structure and ground state.", "The gap in r²SCAN is typically 20 to 30% too narrow, by our tests."], "values": {"largest_longitudinal_e_C_per_m2": 0.14, "largest_longitudinal_d_pC_per_N": 1.0, "largest_shear_d_pC_per_N": 2.0, "size_of_hydrostatic_d_pC_per_N": 0.5, "largest_longitudinal_g_mV_m_per_N": 14.0, "largest_thickness_coupling_k2_percent": 0.2, "largest_shear_thickness_coupling_k2_percent": 0.2, "largest_clamped_film_e31f_C_per_m2": 0.08, "largest_harvesting_figure_GPa": 0.09, "e_C_per_m2": {"e11": 0.12, "e12": 0.06, "e13": 0.04, "e15": -0.03, "e24": 0.07, "e26": 0.02, "e31": 0.0, "e32": -0.04, "e33": -0.02, "e35": 0.06}, "d_pC_per_N": {"d11": 0.9, "d12": -0.1, "d13": -0.3, "d15": -0.8, "d24": 1.7, "d26": 1.0, "d31": 0.1, "d32": -0.1, "d33": -0.1, "d35": 1.2}, "elastic_constants_GPa": {"C11": 174, "C12": 91.9, "C13": 68.2, "C22": 175, "C23": 67.8, "C33": 61.5, "C44": 44.9, "C55": 44.4, "C66": 41.8, "C15": -0.3, "C25": -16.7, "C35": -9.6, "C46": -12.6}}, "structure": {"cell": {"a": 15.466, "b": 8.898, "c": 9.216, "beta": 124.3}, "sites": [["Zr", "4a", 0, 0.2393, 0], ["Zr", "4a", 0.2169, 0.2518, 0.6483], ["P", "4a", 0.1085, 0.033, 0.8243], ["P", "4a", 0.2477, 0.3913, 0.3254], ["S", "4a", 0.4648, 0.1057, 0.8234], ["O", "4a", 0.0387, 0.1336, 0.853], ["O", "4a", 0.0355, 0.0635, 0.1614], ["O", "4a", 0.0579, 0.3274, 0.4793], ["O", "4a", 0.1487, 0.3231, 0.1654], ["O", "4a", 0.1763, 0.0676, 0.4838], ["O", "4a", 0.1766, 0.1316, 0.7917], ["O", "4a", 0.248, 0.3662, 0.4901], ["O", "4a", 0.2494, 0.4394, 0.7962], ["O", "4a", 0.3449, 0.3175, 0.3511], ["O", "4a", 0.3729, 0.1762, 0.8057], ["O", "4a", 0.4616, 0.0566, 0.348], ["O", "4a", 0.4633, 0.1311, 0.6653]], "relaxed_in": "r²SCAN", "starting_structure": "a calculated one from the Materials Project"}, "ground_state": {"method": "r²SCAN", "program": "dft", "energy_above_hull_meV_per_atom": 0, "magnetic_order": "none"}, "notes_on_the_results": {"notes": ["The longitudinal e is largest in size along (x, y, z) = (−0.90, 0.00, 0.44), at −0.14 C/m². Of that, +0.01 comes from the electrons with the atoms held, and −0.15 from the atoms' shifts, to which the vibration at 324 cm⁻¹ (75% O and 23% Zr, by kinetic energy) gives −0.23.", "A plate's most nearly longitudinal thickness vibration has a coupling k² of up to 0.2%, with the plate's normal along (x, y, z) = (−0.84, 0.00, 0.54). Along it, the static permittivity with the cell held is 8.2, and the stiffness against stretching is 163 GPa. A shear thickness vibration's k² is up to 0.2%, with the normal along (x, y, z) = (−0.05, 0.97, 0.25). Its motion is along (x, y, z) = (0.69, −0.08, 0.72), with an e of 0.06 C/m² in size and a stiffness at zero field of 29.6 GPa. The static permittivity along that normal is 8.1.", "In a film that its substrate holds in the plane, the transverse coefficient e₃₁,f, which is the charge on its faces for a stretch in the plane, is up to 0.08 C/m² in size, with the film's normal along (x, y, z) = (0.00, 0.63, 0.77). With that normal, e₃₁,f is −0.08 C/m² for a stretch along (x, y, z) = (0.28, 0.74, −0.61), against −0.02 for one across that. Of the −0.08, +0.02 comes from the electrons with the atoms held, and −0.10 from the atoms' shifts, to which the vibration at 1020 cm⁻¹ (62% O and 37% P, by kinetic energy) gives −0.09. The harvesting figure e₃₁,f²/ε is up to 0.09 GPa, with the normal along (x, y, z) = (0.00, 0.63, 0.77), where the film's relative permittivity is 8.0.", "In size, the largest longitudinal d is 1.0 pC/N, along (x, y, z) = (−0.91, 0.00, 0.41). The largest voltage coefficient g of a plate with electrodes on its faces, which is d over the free crystal's permittivity, both along its normal, is 14.0 mV m/N, along (x, y, z) = (−0.91, 0.00, 0.42). The largest shear coefficient of any cut is 2.0 pC/N in size, with the field along b, and the shear in a plane that contains the field. The hydrostatic coefficient, which is the polarisation that an equal pressure on all sides gives, is 0.5 pC/N in size."]}, "run_times": {"this_property": ["r²SCAN DFPT Γ-point phonons, permittivity and Born charges with their ground state (34 atoms, 24 k-points, further k-points of its own for the field's response): 4.5 min on 16 vCPUs (Intel Xeon).", "r²SCAN single point with Berry-phase polarisation, 5 runs (34 atoms, 3×3×3 k-mesh): 42 to 56 s each on 4 vCPUs (Intel Xeon), summing to 4.3 min.", "r²SCAN single point with Berry-phase polarisation, 4 runs (34 atoms, 3×3×3 k-mesh): 10 to 26 s each on 16 vCPUs, summing to 68 s.", "Together these used 1.8 vCPU-hours."]}}